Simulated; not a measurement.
{"formula": "BaZn(CO3)F2", "space_group": "P6_3/m", "property": "effective masses", "method": {"name": "HSE06 with spin–orbit coupling for the holes and without phonons, as the bare bands' conductivity masses, averaged over each edge's carriers at 300 K", "program": "dft", "known_error": "We have no test on bands so narrow, and in our tests on 15 crystals without moments and with gaps over 1 eV, HSE06's electron masses were typically 10% from the measured ones, while holes' are less sure."}, "notes": ["The remaining notes are on the crystal's structure and ground state.", "The gap in r²SCAN is typically 20 to 30% too narrow, by our tests."], "caution": "Some of these results are doubtful; see the notes after them.", "values": {"electron_mass_mₑ": 0.54, "electron_mass_in_the_lightest_direction_mₑ": 0.52, "electron_mass_in_the_heaviest_direction_mₑ": 0.58, "electron_density_of_states_mass_mₑ": 0.53, "effective_density_of_conduction_states_at_300_K_per_cm3": 9.6e+18, "hole_mass_mₑ": 31, "hole_mass_in_the_lightest_direction_mₑ": 30, "hole_mass_in_the_heaviest_direction_mₑ": 33, "hole_density_of_states_mass_mₑ": 28, "effective_density_of_valence_states_at_300_K_per_cm3": 3.7e+21}, "structure": {"cell": {"a": 4.852, "c": 9.816}, "sites": [["Ba", "2b", 0, 0, 0], ["Zn", "2c", "1/3", "2/3", 0.25], ["C", "2d", "2/3", "1/3", 0.25], ["O", "6h", 0.3777, 0.1035, 0.25], ["F", "4f", "1/3", "2/3", 0.0457]], "relaxed_in": "r²SCAN", "starting_structure": "a measured one from the Crystallography Open Database"}, "ground_state": {"method": "r²SCAN", "program": "dft", "energy_above_hull_meV_per_atom": 0, "magnetic_order": "none"}, "notes_on_the_results": {"notes": ["Electrons at 300 K, from the DFT code's levels in HSE06, without spin–orbit coupling, which in r²SCAN hardly moves the levels near the edge. The sums are on a k-mesh of 5,808 points, which is filled where there are carriers. HSE06's levels were found at 16 distinct points, and give a gap of 7.15 eV. The electrons lie in one valley at Γ.", "Over all their valleys, the conductivity mass is 0.52 mₑ in the ab plane and 0.58 along c, with a harmonic mean of 0.54. The density-of-states mass is 0.53 mₑ, and so the complexity factor is 1.0, which is that mass over the conductivity mass's harmonic mean in all three directions, both unrounded, to the power 3/2. Among the calculated states within 0.1 eV of the edge, the next band lies at least 0.34 eV higher at the same wavevector.", "Holes at 300 K, from the DFT code's levels in HSE06, with spin–orbit coupling. The sums are on a k-mesh of 600 points, which is filled where there are carriers. HSE06's levels were found at 60 distinct points, and give a gap of 7.15 eV. The holes lie in three valleys at M.", "Over all their valleys, the conductivity mass is 30.5 mₑ in the ab plane and 33.5 along c, with a harmonic mean of 31.4. The density-of-states mass is 27.7 mₑ, and so the complexity factor is 0.8, which is that mass over the conductivity mass's harmonic mean in all three directions, both unrounded, to the power 3/2. Somewhere among the calculated states within 0.1 eV of the edge, the band meets the next.", "The sums are corrected by the error that their k-mesh leaves in r²SCAN, which changes the mean mass by 10%.", "Real carriers in bands so narrow often hop as small polarons, which are left out."]}, "run_times": {"this_property": ["HSE06 single point with band energies, 3 runs (16 atoms, 32 k-points): from 24 s (bands at 1 k-point) to 2.0 min (bands at 14 k-points) on 16 vCPUs, summing to 2.9 min.", "r²SCAN single point with band energies, 8 runs (16 atoms, 32 k-points): from 7 s (bands at 6 k-points) to 15 s (bands at 9 k-points) on 4 vCPUs, summing to 89 s.", "r²SCAN+SOC single point with band energies, 3 runs (16 atoms, 32 k-points): from 42 s to 62 s (both of those: bands at 35 k-points) on 16 vCPUs, summing to 2.6 min.", "r²SCAN+SOC single point with band energies (16 atoms, 32 k-points, bands at 3 k-points): 47 s on 4 vCPUs (Intel Xeon).", "HSE06+SOC single point with band energies, 5 runs (16 atoms, 32 k-points): from 3.3 min (bands at 2 k-points) to 25 min (bands at 18 k-points) on 16 vCPUs, summing to 69 min.", "Together these used 20 vCPU-hours."]}}